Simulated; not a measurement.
{"formula": "Sr2Au7Bi", "space_group": "P-4m2", "property": "orbital make-up of the electronic states", "method": {"name": "r²SCAN, with Löwdin's projections of the states", "program": "our DFT code", "known_error": "In our tests on 61 crystals, our DFT code and VASP agreed within 0.05 eV on a centre and 1 point on a share nine times in ten, but another choice of orbitals often changes a share by 10 to 60% of itself, and typically moves a centre by 0.1 eV, or by 0.3 for an early metal's d and 0.7 for a metal's p."}, "notes": ["Our DFT code projects the states on free atoms' orbitals, made orthogonal by Löwdin's method, and our own script averages over energy, so counts and shares are approximate.", "A shell's centre is the mean energy of the middle 80% of its filled states, over all its element's atoms, and its marks are the means around their 10% and 90% points. Its count includes its share of the bonds, so a formally empty shell has one too.", "Energies are from the Fermi level, and states are counted down to −12 eV, or −17 for Bi 6s and Bi 6p. A shell may have gaps between its marks, so its centre is a mean and needn't be a level. Weight in a distant band can pull a mark far out, and the centre too.", "Densities of states are of both spins, and are converged to about 5%, except beside narrow peaks and in dips. Those at the Fermi level are averaged over about 0.1 eV, so beside a steep edge they take in its tail.", "The empty d shell of Sr is projected on for the shares, and not for the counts.", "The d shell of Sr is wide enough to take in part of the neighbours' states, so its weight at the Fermi level can be too high.", "These states are calculated without spin–orbit coupling, which would split Au 5d and Bi 6p."], "caution": "Some of these results are doubtful; see the notes after them.", "structure": {"cell": {"a": 4.314, "c": 12.81}, "sites": [["Sr", "2g", 0, 0.5, 0.233], ["Au", "1a", 0, 0, 0], ["Au", "1b", 0.5, 0.5, 0], ["Au", "1c", 0.5, 0.5, 0.5], ["Au", "2g", 0, 0.5, 0.6553], ["Au", "2g", 0, 0.5, 0.8616], ["Bi", "1d", 0, 0, 0.5]], "relaxed_in": "r²SCAN", "starting_structure": "a calculated one from the Alexandria database"}, "values": {"filled_shells": {"Au 5d": {"electrons_per_atom": 9.8, "centre_eV": -4.37, "lower_mark_eV": -5.8, "upper_mark_eV": -2.7}, "Bi 6s": {"electrons_per_atom": 1.9, "centre_eV": -11.04, "lower_mark_eV": -12.2, "upper_mark_eV": -3.7}, "Bi 6p": {"electrons_per_atom": 3.6, "centre_eV": -3.31, "lower_mark_eV": -6.4, "upper_mark_eV": -0.5}}, "states_at_the_fermi_level_per_eV_per_atom": 0.31, "mean_states_per_eV_per_atom_in_ranges_from_the_fermi_level": {"−1.5 to 0 eV": 0.31, "−0.3 to 0 eV": 0.29, "0 to 0.3 eV": 0.33, "0 to 1.5 eV": 0.39}, "shares_at_the_fermi_level_percent": {"Sr 4d": 18, "Au 5d": 16, "Bi 6p": 15, "Bi 6s": 1, "the rest": 49}, "states_at_the_fermi_level_per_eV_per_atom_of_its_element": {"Sr 4d": 0.28, "Au 5d": 0.072, "Bi 6s": 0.038, "Bi 6p": 0.47}}, "ground_state": {"method": "r²SCAN", "program": "our DFT code", "energy_above_hull_meV_per_atom": 66, "magnetic_order": "none"}, "notes_on_the_results": {"notes": ["Within 1.5 eV of the Fermi level the density of states, per eV and atom and averaged over about 0.1 eV, is highest (0.44) at +0.90 eV. Within 1.5 eV of the Fermi level it is lowest (0.26) at −1.25 eV.", "The rest of the states lies in shells that aren't named, such as most elements' outer s, or in no orbital, as between the atoms. At the Fermi level it is so large that the named shells are a poor description. Most metals' empty p shells aren't projected on, so their neighbours' counts and shares take in part of that weight."]}, "run_times": {"this_property": ["Our DFT code, r²SCAN single point with density of states, 2 runs (10 atoms, 192 k-points, 1,125-point k-mesh for the density of states): 24 to 47 s each on 16 vCPUs.", "Of these, the runs added for the analysis of the shells (methods run: r²SCAN) used 6.4 vCPU-minutes.", "Of these, the runs added for the analysis of the Fermi level (methods run: r²SCAN) used 13 vCPU-minutes.", "A calculation may also rest on runs that weren't added for it."]}}